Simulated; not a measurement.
{"formula": "YFeO3", "space_group": "P6_3/mmc", "property": "band gap", "method": {"name": "HSE06, without phonons or spin–orbit coupling", "program": "dft", "known_error": "In our tests on 44 magnetic insulators of 3d metals, HSE06 missed the measured gap, mostly an edge of absorption, by 0.7 eV on average, and was usually too wide."}, "notes": ["Whether the gap is direct is judged in the zone of the magnetic cell, which is twice as large as the crystal's primitive cell and folds its bands.", "Excitations within a partly filled d shell can absorb light far below this gap.", "The remaining notes are on the crystal's structure and ground state.", "r²SCAN+U can choose the wrong magnetic order, or give one to a crystal that really has none."], "caution": "The crystal's structure or ground state is in some doubt; see the notes after the results.", "values": {"band_gap_eV": 3.09, "gap_type": "direct", "least_direct_gap_eV": 3.09, "sizes_of_the_largest_moments_within_atomic_spheres_μB": {"Fe": 3.91, "O": 0.11}}, "measured": ["Measured on YFeO3 (Pnma): band gap 2.6 eV (n-type electrode).", "Measured on YFeO3 (Pnma): band gap 2.6 eV (n-type).", "Measured on YFeO3 (Pnma): band gap 2.6 eV.", "Measured on YFeO3 (Pnma): band gap 2.58 eV."], "structure": {"cell": {"a": 3.526, "c": 11.719}, "sites": [["Y", "2a", 0, 0, 0], ["Fe", "2c", "1/3", "2/3", 0.25], ["O", "2b", 0, 0, 0.25], ["O", "4f", "1/3", "2/3", 0.0856]], "relaxed_in": "r²SCAN+U (U = 2.5 eV on Fe)", "starting_structure": "a calculated one from the Materials Cloud three-dimensional crystals database, as copied in the data set Massive Atomic Diversity"}, "ground_state": {"method": "r²SCAN+U", "program": "dft", "energy_above_hull_meV_per_atom": 43, "band_gap_eV": 2.04, "magnetic_order": "antiferromagnetic"}, "notes_on_the_results": {"notes": ["The remaining notes are on the crystal's structure and ground state.", "The crystal lies 43 meV per atom above another structure of this formula, a measured one (COD 2101386) in space group Pnma.", "A non-collinear magnetic order, of which none was calculated, is likely to be lower.", "In its magnetic order, a distortion shifts atoms by up to 0.03 Å, which is averaged out in the structure that is given."]}, "run_times": {"this_property": ["HSE06 single point with band energies (20 atoms, 30 k-points, bands at 6 k-points, spin-polarised): 52 s on 16 vCPUs (AMD EPYC)."]}}